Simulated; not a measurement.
{"formula": "Cu3(TeO3)Cl3", "space_group": "P-1", "property": "band gap", "method": {"name": "HSE06, without phonons or spin–orbit coupling, but for the values that name the coupling", "program": "dft", "known_error": "In our tests on nine magnetic oxides of copper, HSE06's gap was always wider than the measured one, by 1.4 eV on average."}, "notes": ["Whether the gap is direct is judged in the zone of the magnetic cell, which is twice as large as the crystal's primitive cell and folds its bands.", "That is with the moments along c, and is only an estimate, since a magnet's band edges may be other states in the two methods.", "The remaining notes are on the crystal's structure and ground state.", "r²SCAN can choose the wrong magnetic order, or give one to a crystal that really has none."], "caution": "The crystal's structure or ground state is in some doubt; see the notes after the results.", "values": {"band_gap_eV": 1.76, "gap_type": "direct", "least_direct_gap_eV": 1.76, "band_gap_with_spin_orbit_eV": 1.75, "sizes_of_the_largest_moments_within_atomic_spheres_μB": {"Cu": 0.73}}, "structure": {"cell": {"a": 6.262, "b": 6.289, "c": 9.441, "alpha": 80.82, "beta": 75.66, "gamma": 80.94}, "sites": [["Cu", "2i", 0.0292, 0.3874, 0.3633], ["Cu", "2i", 0.2053, 0.3522, 0.9055], ["Cu", "2i", 0.3154, 0.9546, 0.6379], ["O", "2i", 0.0117, 0.8997, 0.663], ["O", "2i", 0.0674, 0.6635, 0.4177], ["O", "2i", 0.3813, 0.9681, 0.4206], ["Te", "2i", 0.2318, 0.8777, 0.2933], ["Cl", "2i", 0.1861, 0.4832, 0.1161], ["Cl", "2i", 0.2656, 0.9971, 0.8799], ["Cl", "2i", 0.3955, 0.5171, 0.6913]], "relaxed_in": "r²SCAN", "starting_structure": "a calculated one from the Open Quantum Materials Database"}, "ground_state": {"method": "r²SCAN", "program": "dft", "energy_above_hull_meV_per_atom": 0, "band_gap_eV": 0.42, "band_gap_with_spin_orbit_eV": 0.41, "magnetic_order": "antiferromagnetic"}, "notes_on_the_results": {"notes": ["The gap with spin–orbit coupling is HSE06's, less the 0.01 eV that the coupling takes from the gap in r²SCAN on this structure.", "The coupling changes the ground state's gap by at most a third, and on average narrows its direct gaps by under a third of the least one, so the bands are taken not to be inverted by it.", "The remaining notes are on the crystal's structure and ground state.", "The ground state's band edges weren't searched for again with spin–orbit coupling, so its gap with that may be too wide."]}, "run_times": {"this_property": ["HSE06 single point with band energies (40 atoms, 12 k-points, bands at 8 k-points, spin-polarised): 1.8 min on 32 vCPUs (AMD EPYC)."]}}